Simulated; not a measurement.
{"compound": "Ti(C5Me5)(C6H13N2)(Me)2", "formula": "C18H34N2Ti", "g_per_mol": 326.4, "ligands_with_charges_guessed_from_their_bond_lengths": {"C5Me5": "Cc1c(C)c(C)[c-](C)c1C, bound by 5 C in the start", "C6H13N2": "CCN=C(C)[N-]CC, bound by 2 N in the start", "Me": "[CH3-], bound by 1 C in the start"}, "crystal": "This packing is hypothetical. The start is the measured structure of Hf(C5Me5)(C6H13N2)(Me)2 (at 220 K, Wei Zhang and Lawrence R. Sita, 2008, doi:10.1021/ja078120v; COD 4107301), with its Hf replaced by Ti. A real crystal of the compound, if there is one, may pack or join in another way, which would probably make it less volatile. As it's used here, it's in P2_12_12_1 and is made of molecules, with 4 C18H34N2Ti in a primitive cell.", "method": "Plane-wave PAW DFT in VASP 6.6.1, at 520 eV, without spin–orbit coupling. rev-vdW-DF2 relaxed the crystal, with its cell and in its starting symmetry unless a mode at Γ proved clearly unstable, and the free molecule. r²SCAN-D4, r²SCAN+rVV10 and, in all but the dearest crystals, PBE0-D4 are single points on those structures. The compound is taken to stay this crystal and to evaporate whole: melting, other crystal forms, the loss of a ligand and decomposition weren't calculated, so a value doesn't show that it can be sublimed. Each molecule is in a cube that keeps it over 9 Å from its images, with a dipole correction. The crystal's k-mesh is 2×1×1 for its energies, in a primitive cell of 8.1×14.9×15.6 Å, and repeats over at least 10.5 Å for its relaxation. PBE0's exact exchange is cut off at 7 Å in both phases. No larger or smaller molecule was tried in the vapour. Its vibrations weren't calculated, so it has no vapour pressure, and the crystal's stability is untested.", "known_errors": ["In a check against measurements, rev-vdW-DF2 met our marks for enthalpies and temperatures, but missed our mark for changes between like compounds. They're mostly halides, carbonyls, cyclopentadienyls and β-diketonates, with no amide or alkoxide. Some vibrations, single points and gases' shapes were redone after its first scores.", "On 69 measured crystals the enthalpy's mean error was 13% in rev-vdW-DF2, 13% in r²SCAN-D4, 19% in r²SCAN+rVV10 and 11% in PBE0-D4, with biases of +8%, +3%, +17% and +3%. Part of that is the measurements', as two of one compound differ by 13% on average, in the 39 that have several. In rev-vdW-DF2 the change between 92 like pairs was off by 14 kJ/mol (81% of its mean size), with the right sign in 40 of the 53 changes of 10 kJ/mol or more.", "On 29, the kelvins at which a measured pressure is reached were off by 8%, 12%, 8% and 12%, in that order of methods, and the pressures by a mean 1.0, 1.6, 1.0 and 1.7 powers of ten. For the 16 metal-organics, hypothetical packings included, log10 of the calculated pressure over the measured one averaged +1.2, +1.9, +0.1 and +2.4, and 9 M(acac)3's entropies of sublimation were 12 to 20% too high, which r²SCAN+rVV10's high enthalpies offset.", "Hypothetical packings were off by 24% in 25 enthalpies and 15% in 6 temperatures, in rev-vdW-DF2. The worst temperature, ZrBr4's, was off by -44%.", "A second DFT program, our DFT code, repeated 44 early crystals' static energies on the same structures. It differed by a mean 1.5% in r²SCAN+rVV10, but was always lower in rev-vdW-DF2: by 4 to 7% for compounds with carbon, and by up to 18% for halides.", "In small crystals, 680 eV (six tested) or finer grids (five) moved the static energies by 0.6% at most. Another 3 Å on the least vacuum and the mesh's least repeat (eleven) moved them by up to 0.3%, or 2% in SbI3. A larger cell for the vibrations moved six crystals' entropies by up to 1.6%, and their lowest optical modes by up to 7%, but in 39 whose first cell had forces of over 0.04 eV/Å it moved the entropy by up to 6%, and in 17 of those a low mode by 10 to 58%. ", "For a random 30 early molecules of over 35 atoms, a longer search of the gas's shapes, from another seed, gained at most 0.6 kJ/mol (0.3% of the static energy). "], "spin": {"net_unpaired_electrons": "0", "about": "The lowest that was found in r²SCAN, for the molecule in its starting shape. It's held in both phases, with the crystal's molecules parallel.", "others_in_kJ_per_mol_above_it": {"2": 200}}, "sublimation": [{"change": "Ti(C5Me5)(C6H13N2)(Me)2, crystal → Ti(C5Me5)(C6H13N2)(Me)2, gas", "static_energy_kJ_per_mol": {"rev-vdW-DF2": 118.3, "r²SCAN-D4": 102.5, "r²SCAN+rVV10": 121.1, "PBE0-D4": 95.9, "range": "25.2 kJ/mol, 23% of their mean size"}, "enthalpy_at_298_K_kJ_per_mol_guessed_as_2RT_less": {"rev-vdW-DF2": 113.3, "r²SCAN-D4": 97.6, "r²SCAN+rVV10": 116.1, "PBE0-D4": 91.0, "range": "25.1 kJ/mol, 24% of their mean size"}}], "parts_of_the_first_static_energy_kJ_per_mol": {"parting_the_rigid_molecules_in_rev-vdW-DF2": 124.1, "their_relaxing_in_the_gas_in_rev-vdW-DF2": -5.9, "the_D4_term_of_r²SCAN-D4": 69.9, "the_D4_term_of_PBE0-D4": 107.8}, "in_rev-vdW-DF2": {"mean_bonds_Å": {"relaxed_crystal": {"Ti–N": 2.142, "Ti–C": 2.322}, "gas": {"Ti–N": 2.152, "Ti–C": 2.318}}, "crystal": {"density_g_per_cm3": 1.161, "short_contacts_between_molecules_Å": {"H···H": 2.17, "C···H": 2.81, "C···C": 3.65}, "space_group": "Pnma", "hall_symbol": "-P 2ac 2n", "cell_Å_and_degrees": [8.06, 14.866, 15.585, 90.0, 90.0, 90.0], "fractional_sites": "Ti 0.3604 0.2500 0.0145; N 0.2011 0.1760 0.0988; C 0.1927 0.0554 0.2092; C 0.9655 0.2500 0.1779; C 0.9684 0.2500 0.9310; C 0.1906 0.0770 0.8987; C 0.5481 0.1430 0.8381; C 0.1468 0.0856 0.1184; C 0.5410 0.1488 0.0421; C 0.1235 0.2500 0.1262; C 0.1484 0.2500 0.9079; C 0.2484 0.1724 0.8933; C 0.4102 0.2019 0.8693; H 0.3279 0.0604 0.2186; H 0.1318 0.0970 0.2585; H 0.1553 0.9848 0.2198; H 0.9927 0.2500 0.2473; H 0.8907 0.1898 0.1642; H 0.8918 0.2500 0.8721; H 0.9334 0.3098 0.9686; H 0.1539 0.0519 0.8348; H 0.0816 0.0704 0.9407; H 0.2875 0.0311 0.9226; H 0.5363 0.0738 0.8626; H 0.6709 0.1685 0.8572; H 0.5472 0.1398 0.7673; H 0.2065 0.0397 0.0722; H 0.0111 0.0781 0.1087; H 0.5621 0.1569 0.1120; H 0.6605 0.1563 0.0084; H 0.4929 0.0801 0.0310"}, "gas": {"Ti(C5Me5)(C6H13N2)(Me)2": {"search": "The learned potential OrbMol-v2 relaxed 32 shaken starts, with any groups turned, and no other isomer tried. DFT relaxed the shape that it has in the crystal's start, and the potential's lowest. They ended within 0.3 kJ/mol. One ring was then turned halfway to its next atom and it was relaxed again, which gained under 0.3 kJ/mol, if anything.", "ligand_atoms_at_bonding_distance": "Ti has 7 C and 2 N", "dipole_D": 3.12, "structure_Å": "Ti -0.116 -0.427 -0.433; N -1.110 1.476 -0.295; N -1.366 -0.048 1.277; C -2.720 2.611 -1.839; C -3.371 -1.261 2.155; C -2.734 2.043 1.536; C 2.199 -3.050 -0.366; C 1.546 -1.557 2.356; C 2.569 -0.848 -2.637; C 1.527 1.583 1.784; C 2.146 2.007 -1.318; C -1.396 2.666 -1.067; C -1.964 -0.711 2.416; C -0.558 -0.345 -2.515; C -0.905 -2.405 -0.390; C -1.743 1.152 0.833; C 1.974 -1.580 -0.207; C 1.722 -0.902 1.023; C 2.140 -0.590 -1.227; C 1.728 0.502 0.768; C 1.990 0.692 -0.621; H -2.731 1.747 -2.518; H -3.580 2.522 -1.158; H -2.855 3.526 -2.438; H -3.355 -1.967 1.312; H -3.749 -1.790 3.044; H -4.081 -0.456 1.913; H -2.513 3.102 1.345; H -2.720 1.866 2.620; H -3.757 1.847 1.178; H 3.262 -3.299 -0.197; H 1.937 -3.397 -1.376; H 1.604 -3.636 0.350; H 0.999 -0.911 3.058; H 2.527 -1.781 2.813; H 1.002 -2.510 2.276; H 3.671 -0.864 -2.708; H 2.202 -1.817 -3.006; H 2.204 -0.072 -3.325; H 2.488 1.886 2.235; H 0.867 1.252 2.600; H 1.074 2.479 1.334; H 1.756 1.973 -2.347; H 1.625 2.814 -0.784; H 3.212 2.289 -1.384; H -0.574 2.799 -1.789; H -1.381 3.570 -0.423; H -1.305 -1.549 2.694; H -1.988 -0.038 3.298; H -1.663 -0.381 -2.557; H -0.164 -1.201 -3.086; H -0.226 0.589 -3.004; H -1.981 -2.270 -0.609; H -0.478 -3.069 -1.159; H -0.813 -2.899 0.593"}}}, "run_times": ["r²SCAN single point on a molecule, to choose its spin, in VASP, 2 runs (55 atoms): 77 to 219 s each on 16 vCPUs (AMD EPYC).", "rev-vdW-DF2 relaxation of a crystal and its cell in VASP (220 atoms): 3,472 s on 32 vCPUs (Intel Xeon).", "single points on a crystal, up to r²SCAN+rVV10, in VASP (220 atoms): 542 s on 32 vCPUs (AMD EPYC).", "single points on a crystal, up to PBE0, in VASP (220 atoms): 2,150 s on 32 vCPUs (AMD EPYC).", "rev-vdW-DF2 single point on a molecule in its crystal's shape, in VASP (55 atoms): 178 s on 16 vCPUs (AMD EPYC).", "a search of a molecule's shapes, with the learned potential OrbMol-v2 (55 atoms): 214 s on 8 vCPUs (Intel Xeon).", "rev-vdW-DF2 relaxation of a molecule in VASP, 3 runs (55 atoms): 770 to 1,218 s each on 16 vCPUs (AMD EPYC).", "single points on a molecule, up to r²SCAN+rVV10, in VASP (55 atoms): 1,145 s on 16 vCPUs (AMD EPYC).", "single points on a molecule, up to PBE0, in VASP (55 atoms): 372 s on 16 vCPUs (AMD EPYC)."]}